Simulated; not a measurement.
{"formula": "Sr3MgGe2", "space_group": "Ibam", "property": "surface energy and band edges", "of": {"face": "(0 1 1)", "termination": "Ge, with Sr at 0.46 Å beneath it as cut"}, "method": {"name": "r²SCAN on a slab, with HSE06 for the band edges that are marked so", "program": "dft", "known_error": "In our tests on ten faces, ionisation energies were on average 0.4 eV off in HSE06 and 0.8 in r²SCAN, and up to 1.1 and 1.7 too low (MgO), and seven faces' affinities 0.3 and 0.4 eV off on average, and up to 0.9 and 1.2; the surface energy is untested."}, "notes": ["The band edges are the crystal's own, and leave out the face's states in the gap.", "The slab is bare and stoichiometric. A learned potential (PET-OMat) chose its cut and starting positions, from which r²SCAN relaxed it, with its middle held. A reconstruction may have been missed."], "structure": {"cell": {"a": 7.493, "b": 14.792, "c": 6.805}, "sites": [["Sr", "4a", 0, 0, 0.25], ["Sr", "8j", 0.1779, 0.3161, 0], ["Mg", "4b", 0.5, 0, 0.25], ["Ge", "8j", 0.2195, 0.6097, 0]], "relaxed_in": "r²SCAN", "starting_structure": "a calculated one from the Alexandria database", "slab": {"atoms": 36, "thickness_A": 18.5, "surface_cell": {"a": 7.49, "b": 8.96, "gamma": 114.7}}}, "values": {"surface_energy_J_per_m2": 0.6, "ionisation_energy_eV": 3.44, "electron_affinity_eV": 2.73, "ionisation_energy_hse06_eV": 3.62, "electron_affinity_hse06_eV": 2.75, "gap_at_face_eV": 0.27, "filled_surface_states_above_valence_top_eV": 0.15, "empty_surface_states_below_conduction_bottom_eV": 0.28, "tensile_surface_stress_averaged_over_directions_N_per_m": 0.1, "outer_atoms_move_out_from_slab_middle_A": {"Ge": -0.35}}, "ground_state": {"method": "r²SCAN", "program": "dft", "energy_above_hull_meV_per_atom": 70, "magnetic_order": "none"}, "notes_on_the_results": {"notes": ["The cut breaks 9.8 Sr–Ge (3.15 to 3.59 Å) and 3.3 Mg–Ge (2.87 Å) bonds per nm², besides 8.2 Sr–Sr (3.40 to 4.07 Å), 3.3 Sr–Mg (3.47 Å) and 1.6 Mg–Mg (3.40 Å) contacts, for the two new faces together.", "The remaining notes are on the crystal's structure and ground state.", "At its size, the gap in r²SCAN is typically 20 to 40% too narrow, by our tests, and can be under half the real one."]}, "run_times": {"this_property": ["The learned potential PET-OMat, first guess at the structure, which DFT may not use (12 atoms): 9 s on 4 vCPUs (AMD EPYC).", "The learned potential PET-OMat, screening and relaxations of candidate slabs, 3 runs (at most 128 atoms): from 64 s (1 face) to 5.9 min (12 faces) on 16 vCPUs (AMD EPYC), summing to 8.6 min.", "r²SCAN relaxation in a fixed cell, 8 runs (cell with vacuum): from 14 s (24 atoms, 9 k-points, 4 steps) to 70 s (36 atoms, 9 k-points, 5 steps) on 16 vCPUs, summing to 6.1 min.", "r²SCAN single point, 6 runs: from 43 s (12 atoms, 100 k-points) to 1.9 min (24 atoms, 20 k-points, cell with vacuum) on 4 vCPUs (Intel Xeon), summing to 7.1 min.", "r²SCAN single point, 9 runs (cell with vacuum): from 10 s (36 atoms, 4 k-points) to 52 s (60 atoms, 12 k-points) on 16 vCPUs, summing to 3.4 min.", "r²SCAN single point with band energies, 4 runs (cell with vacuum): from 37 s (36 atoms, 20 k-points, bands at 16 k-points) to 3.2 min (60 atoms, 12 k-points, bands at 17 k-points) on 16 vCPUs, summing to 7.9 min.", "r²SCAN single point with band energies, 2 runs (12 atoms, 48 k-points, bands at 1 k-point): 12 to 31 s each on 4 vCPUs (Intel Xeon).", "HSE06 single point with band energies (12 atoms, 48 k-points, bands at 6 k-points): 54 s on 16 vCPUs (Intel Xeon).", "HSE06 single point, 4 runs (cell with vacuum): from 37 s (24 atoms, 9 k-points) to 76 s (36 atoms, 4 k-points) on 16 vCPUs, summing to 3.4 min.", "Together these used 8.6 vCPU-hours.", "These runs were for 4 cuts of its faces together."]}}